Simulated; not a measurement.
{"film": "amorphous In–Ga oxide (In:Ga = 1:2)", "defect": "one added H", "method": "Plane-wave PAW DFT in VASP 6.6.1, with the potentials In_d, Ga_d_GW, Zn, O and H, at 450 eV, in a periodic amorphous cell of about 72 metal atoms, made self-consistent at the one k-point (¼, ¼, ¼). Each run begins with a rough one in PBEsol, which in a charged cell gives a BRMIX warning, as it starts from neutral atoms. Every run is a single point at a structure that r²SCAN relaxed in our DFT code, in a cell that a learned potential had quenched. A defect's structure is a minimum from a search about one site. It needn't be the lowest there, nor its charge the stable one. The cell has one defect for about 100 O, and a uniform background cancels any charge. Its O are matched to the perfect film's by the least movement, which also names any vacant site, and a distance from the defect is from the nearest of that site and its H. r²SCAN and LAK are meta-GGAs, and HSE06 is a screened hybrid. A hyperfine coupling, as ESR or ENDOR sees it, is between the cell's one unpaired electron and a nucleus, with the atoms at rest, scalar relativity and no spin–orbit coupling. It has an isotropic (Fermi contact) part and a dipolar one, and its principal values include both. The core's polarisation is included for O, and left out for the metals. The nuclear g-factors are 5.586 for ¹H, −0.758 for ¹⁷O, 1.231 for ¹¹⁵In, 1.344 for ⁶⁹Ga and 0.350 for ⁶⁷Zn, from PySCF's table. An atom's spin is that within its own sphere, so the atoms' spins add up to less than one, and H's small sphere holds only about 37% of a neutral H atom's. The spread is the share of the atoms over which the spin lies, by the participation ratio of their spins' sizes. The pattern's standard deviation is that in field of all the ESR lines together, resolved splittings included, from the couplings of all the cell's In, Ga and H, taken as those isotopes, over all directions, at a g of 2 and in a much greater field. It isn't one line's width, and where one nucleus gives most of it, ESR may see separate lines. In, Ga and Zn count as bonded to O within 2.65, 2.35 and 2.5 Å, and to H within 2.45, 2.2 and 2.25, and H to O within 1.3.", "film's_making": "The film is modelled by 8 cubic, periodic and stoichiometric cells of 180 atoms, with no surface and no hydrogen of their own. A learned potential cooled each from a melt, at 10 K/ps from 1,900 to 700 K, at no pressure. r²SCAN relaxed the cells to zero pressure, though a cube keeps a shear stress of about 1 GPa, and aged them: it put a vacancy (neutral, and +2) or a proton at each O, or a hydride beside each metal atom, relaxed, undid that and relaxed again, and kept any form that was over 0.04 eV lower with no O–O or metal–metal bond. A wider search can still find lower ones. A sputtered or ALD film isn't made so, and its structure may differ.", "known_errors": "Such a form is almost never the stable one, and many sites have none. Of about 2,100, 99% lay over the mean of the two neighbouring charges in HSE06, and a neutral H atom by 1.7 to 3.2 eV. In eight small radicals in r²SCAN, each element's largest principal values were on average within 3% of those of PySCF with all electrons. In another, whose spin lies in a p orbital of O, r²SCAN's isotropic part there was 50% too large, and HSE06's 4%. At a Zn with spin in its d shell, the core's term that is left out can exceed the isotropic coupling. In six defects' cells in r²SCAN, four k-points moved the largest isotropic coupling by at most 3%, though in three the gap closed, so a larger cell, which wasn't tried, might not hold the electron so. LAK's and HSE06's values are at r²SCAN's structure, and would differ at their own. No second code has repeated a film.", "lab_check": "Against the largest principal values at ten nuclei, of interstitial Zn in ZnSe, H in CaF₂, muonium in MgO and the radicals ZnH, GaO and InO, HSE06's median miss was 5%, with eight within 30%, which passes our bars of 15% and three quarters. r²SCAN's was 5%, and LAK's 6%. But the only Ga and In among them, in GaO and InO, were 46 and 68% too small in HSE06, 30 and 44% in r²SCAN, and 10 and 12% in LAK. We found no measured coupling of a vacancy, or in a film.", "series": "Hyperfine couplings: added H atoms in amorphous In–Ga oxide (In:Ga = 1:2)", "cell": {"name": "cell 3, site 99", "atoms_with_no_defect": "In24 Ga48 O108", "side_Å": 12.97, "film's_density_g/cm³": 5.82}, "charge": "0", "hydrogen_is": "H on metal", "electrons": "one fewer than O²⁻, OH⁻, H⁻ and H₂ need, as with a neutral H atom or a hole on O", "energy_over_the_mean_of_the_two_neighbouring_charges'_forms_(at_−1,_the_one_that_was_searched_as_H⁻_on_metal)_in_HSE06_in_dft,_which_is_positive_if_this_form_is_never_the_stable_one_eV": 2.06, "spin's_spread": {"r²SCAN": 0.021, "LAK": 0.021, "HSE06": 0.02}, "atom_with_the_most_spin_in_its_sphere": {"r²SCAN": "H 180", "LAK": "H 180", "HSE06": "H 180"}, "nuclei,_which_are_any_H_and_the_atoms_with_the_most_spin_or_contact_density": [{"nucleus": "¹H of atom 180", "neighbours_(and_how_many_O_each_metal_has)": "Ga at 2.11 Å (4 O); nearest O at 2.28 and 2.28 Å", "spin_in_s,_p_and_d": {"r²SCAN": "0.324 0.001 0.000", "LAK": "0.330 0.001 0.000", "HSE06": "0.329 0.001 0.000"}, "isotropic_coupling_MHz": {"r²SCAN": 1245, "LAK": 1259, "HSE06": 1248}, "principal_values_MHz": {"r²SCAN": [1239, 1247, 1248], "LAK": [1252, 1261, 1262], "HSE06": [1242, 1250, 1251]}}, {"nucleus": "¹⁷O of atom 99", "neighbours_(and_how_many_O_each_metal_has)": "Ga at 1.87 Å (4 O), Ga at 1.91 Å (4 O), Ga at 1.98 Å (4 O); H at 2.28 Å", "from_the_defect_Å": 2.28, "in_the_perfect_film": "Ga at 1.88 Å (4 O), Ga at 1.91 Å (4 O), Ga at 1.95 Å (4 O)", "moved_from_there_Å": 0.1, "spin_in_s,_p_and_d": {"r²SCAN": "0.004 0.061 0.000", "LAK": "0.004 0.064 0.000", "HSE06": "0.004 0.057 0.000"}, "isotropic_coupling_MHz": {"r²SCAN": -33.9, "LAK": -37.5, "HSE06": -33.5}, "principal_values_MHz": {"r²SCAN": [-21.1, -21.5, -59.2], "LAK": [-24.9, -25.2, -62.4], "HSE06": [-21.3, -21.6, -57.5]}}, {"nucleus": "¹⁷O of atom 140", "neighbours_(and_how_many_O_each_metal_has)": "Ga at 1.89 Å (4 O), Ga at 1.90 Å (5 O), In at 2.11 Å (5 O)", "from_the_defect_Å": 2.44, "in_the_perfect_film": "Ga at 1.87 Å (4 O), Ga at 1.90 Å (5 O), In at 2.11 Å (5 O)", "moved_from_there_Å": 0.11, "spin_in_s,_p_and_d": {"r²SCAN": "0.003 0.060 0.000", "LAK": "0.003 0.062 0.000", "HSE06": "0.003 0.056 0.000"}, "isotropic_coupling_MHz": {"r²SCAN": -22.8, "HSE06": -22.3}, "principal_values_MHz": {"r²SCAN": [-10.3, -10.9, -47.3], "LAK": [-13.8, -14.5, -49.9], "HSE06": [-10.4, -11.0, -45.5]}}, {"nucleus": "¹¹⁵In of atom 7", "neighbours": "O at 2.06, 2.09, 2.10, 2.14 and 2.22 Å; nearest metal Ga at 3.13 Å", "from_the_defect_Å": 2.52, "in_the_perfect_film": "O at 2.06, 2.08, 2.10, 2.13 and 2.21 Å; nearest metal Ga at 3.11 Å", "moved_from_there_Å": 0.02, "spin_in_s,_p_and_d": {"r²SCAN": "-0.004 -0.004 0.001", "LAK": "-0.004 -0.004 0.001", "HSE06": "-0.004 -0.004 0.001"}, "isotropic_coupling_MHz": {"r²SCAN": -100, "LAK": -93, "HSE06": -96}, "principal_values_MHz": {"r²SCAN": [-98, -100, -101], "LAK": [-92, -94, -95], "HSE06": [-94, -96, -97]}}, {"nucleus": "⁶⁹Ga of atom 53", "neighbours": "O at 1.80, 1.84, 1.84 and 1.88 Å; nearest metal Ga at 2.95 Å", "from_the_defect_Å": 2.62, "in_the_perfect_film": "O at 1.81, 1.83, 1.84 and 1.88 Å; nearest metal Ga at 2.94 Å", "moved_from_there_Å": 0.03, "spin_in_s,_p_and_d": {"r²SCAN": "-0.001 -0.003 -0.001", "LAK": "-0.001 -0.003 -0.001", "HSE06": "-0.001 -0.002 -0.001"}, "isotropic_coupling_MHz": {"r²SCAN": -21.0, "LAK": -22.8, "HSE06": -20.6}, "principal_values_MHz": {"r²SCAN": [-20.5, -21.2, -21.4], "LAK": [-22.0, -22.9, -23.4], "HSE06": [-20.2, -20.6, -21.0]}}, {"nucleus": "¹¹⁵In of atom 6", "neighbours": "O at 2.12, 2.13, 2.18, 2.21, 2.29 and 2.39 Å; nearest metal Ga at 3.25 Å", "from_the_defect_Å": 4.34, "in_the_perfect_film": "O at 2.12, 2.13, 2.18, 2.20, 2.30 and 2.39 Å; nearest metal Ga at 3.24 Å", "moved_from_there_Å": 0.01, "spin_in_s,_p_and_d": {"r²SCAN": "0.001 0.002 0.001", "LAK": "0.001 0.002 0.001", "HSE06": "0.001 0.002 0.001"}, "isotropic_coupling_MHz": {"r²SCAN": 34.0, "LAK": 29.3, "HSE06": 26.0}, "principal_values_MHz": {"r²SCAN": [31.3, 31.7, 39.0], "LAK": [26.4, 26.9, 34.6], "HSE06": [23.4, 23.8, 30.7]}}, {"nucleus": "⁶⁹Ga of atom 58", "neighbours": "O at 1.87, 1.88, 1.90, 1.96 and 2.12 Å; nearest metal Ga at 2.93 Å", "from_the_defect_Å": 2.51, "in_the_perfect_film": "O at 1.87, 1.89, 1.90, 1.95 and 2.12 Å; nearest metal Ga at 2.91 Å", "moved_from_there_Å": 0.01, "spin_in_s,_p_and_d": {"r²SCAN": "-0.002 -0.003 0.001", "LAK": "-0.002 -0.003 0.001", "HSE06": "-0.002 -0.002 0.001"}, "isotropic_coupling_MHz": {"r²SCAN": -35.9, "LAK": -37.1, "HSE06": -34.4}, "principal_values_MHz": {"r²SCAN": [-34.9, -36.1, -36.8], "LAK": [-35.9, -37.1, -38.2], "HSE06": [-33.1, -34.7, -35.3]}}, {"nucleus": "⁶⁹Ga of atom 59", "neighbours": "O at 1.83, 1.86, 1.89 and 1.98 Å; H at 2.11 Å; nearest metal Ga at 3.08 Å", "from_the_defect_Å": 2.11, "in_the_perfect_film": "O at 1.83, 1.85, 1.87 and 1.95 Å; nearest metal Ga at 3.04 Å", "moved_from_there_Å": 0.06, "spin_in_s,_p_and_d": {"r²SCAN": "-0.007 -0.004 0.009", "LAK": "-0.007 -0.005 0.008", "HSE06": "-0.007 -0.003 0.009"}, "isotropic_coupling_MHz": {"r²SCAN": -130, "LAK": -129, "HSE06": -122}, "principal_values_MHz": {"r²SCAN": [-122, -134, -135], "LAK": [-120, -132, -134], "HSE06": [-112, -125, -127]}}], "ESR_pattern's_standard_deviation_mT": {"whole": {"r²SCAN": 25.6, "LAK": 25.5, "HSE06": 25.3}, "without_the_nucleus_that_adds_most": {"r²SCAN": 12.7, "LAK": 12.0, "HSE06": 11.9}}, "run_times": ["r²SCAN single point with spin, and hyperfine couplings, in VASP (181 atoms): 1,887 s on 16 vCPUs (AMD EPYC).", "LAK single point with spin, and hyperfine couplings, in VASP (181 atoms): 2,293 s on 16 vCPUs (AMD EPYC).", "HSE06 single point with spin, and hyperfine couplings, in VASP (181 atoms): 3,797 s on 32 vCPUs (AMD EPYC)."]}